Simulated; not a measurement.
{"formula": "AmCl4", "space_group": "P-1", "property": "magnetic ground state among collinear orders", "method": {"name": "r²SCAN+rVV10", "program": "dft", "known_error": "On compounds of Ce, Yb and the actinides in our tests, it told rightly whether a magnet has a net moment or is an antiferromagnet in 29 of 41, and gave moments to 30 of 43 that have no magnetic order."}, "notes": ["The moments are spins alone, and a site's is that within a sphere whose radius is about 0.4 of its atom's shortest bond.", "A label such as Cl1 counts that element's sites, in the structure's order.", "The values with spin–orbit coupling rest on a further run, with no atom moved and the spins started along c. All the others leave it out.", "Nearly all the compounds of Am from which the hull is built are copies of like elements' compounds, so a missing competing phase is likelier than usual.", "A partly filled 5f shell has several states in r²SCAN, and a calculation can end in one that is up to 0.1 eV per atom above the lowest, with another gap and another ranking of the magnetic orders. In our tests against measurement, r²SCAN bound trivalent americium too weakly, by about 0.8 eV for each Am atom, and tetravalent by 0.4. So it can make americium divalent where it really isn't.", "The moments on americium are the spins alone, without the orbital moment, which opposes the spin and is usually as large or larger. The real moments on americium, and their order, may be quite different, or they may vanish.", "r²SCAN puts the filled 5f levels of americium too high and the empty ones too low, so the real gap may be much wider than r²SCAN's, as it was by 1.5 to 2 eV in our tests of three dioxides.", "The ground state's two gaps alone don't show whether spin–orbit coupling has inverted the bands.", "With spin–orbit coupling a gap in r²SCAN+rVV10 is usually too narrow, unless the bands are inverted, so it needn't be nearer the real one than the gap without."], "caution": "Some of these results are doubtful; see the notes after them.", "structure": {"cell": {"a": 7.013, "b": 6.823, "c": 7.083, "alpha": 67.23, "beta": 67.15, "gamma": 70.04}, "sites": [["Am", "2i", 0.181, 0.0108, 0.1774], ["Cl", "2i", 0.0551, 0.711, 0.5674], ["Cl", "2i", 0.1249, 0.737, 0.0201], ["Cl", "2i", 0.3538, 0.0956, 0.4786], ["Cl", "2i", 0.4275, 0.2701, 0.8488]], "relaxed_in": "r²SCAN+rVV10", "starting_structure": "a guess, made by putting other elements into another crystal's structure, with its cell estimated from like compounds, by learned potentials and a fit to DFT's volumes"}, "values": {"magnetic_order": "ferromagnetic", "kind_of_order_is_decided_in_this_method": false, "net_moment_μB_per_formula_unit": 6.0, "magnetisation_T": 0.5, "site_moments_μB": {"Am": 5.74, "Cl1": -0.03, "Cl2": -0.03, "Cl4": -0.03}, "with_spin_orbit": {"sizes_of_spin_moments_μB": {"Am": 5.56}, "net_spin_moment_μB_per_formula_unit": 5.84}, "without_it_on_the_same_k_points": {"sizes_of_spin_moments_μB": {"Am": 5.74}, "net_spin_moment_μB_per_formula_unit": 6.0}, "list_of_orders": [{"order": "parallel spins", "energy_meV_per_magnetic_atom": 0}, {"order": "spins opposed in none of the Am–Am pairs at 4.18 Å, none at 4.25 Å, none at 4.28 Å and all at 6.14 Å", "energy_meV_per_magnetic_atom": 0.6}, {"order": "spins opposed in none of the Am–Am pairs at 4.18 Å, none at 4.25 Å, all at 4.28 Å and all at 6.14 Å", "energy_meV_per_magnetic_atom": 2.0}, {"order": "spins opposed in none of the Am–Am pairs at 4.18 Å, none at 4.25 Å, all at 4.28 Å and none at 6.14 Å", "energy_meV_per_magnetic_atom": 2.2}, {"order": "spins opposed in all of the Am–Am pairs at 4.18 Å, none at 4.25 Å, none at 4.28 Å and all at 6.14 Å", "energy_meV_per_magnetic_atom": 8.4}]}, "ground_state": {"method": "r²SCAN+rVV10", "program": "dft", "energy_above_hull_meV_per_atom": 60}, "notes_on_the_results": {"notes": ["By their coarse meshes of k-points, the list's energies can be several meV off.", "The magnetic order is undecided, since the lowest states are too close to rank with confidence. One of them has opposed spins and no net moment, and the values are for another.", "This is the lowest state found from 22 collinear starts. The list's distances and energies, per Am, are from rougher runs with fewer k-points, on the structure relaxed from parallel spins. With the full k-points, and relaxed only where that promised a gain, the best other state lies 0.6 meV per Am higher. The gap depends on the order: in r²SCAN+rVV10 and on the same k-points, another state, with opposed spins and no net moment, has a gap that is 0.08 eV wider. In the rougher runs, an opposed order at +2.0 meV per Am has a gap in r²SCAN+rVV10 that is 0.15 eV wider than parallel spins'. The list leaves out further states, from +2.7 up."]}}